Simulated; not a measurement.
{"formula": "TlI", "space_group": "Pm-3m", "property": "the optical frequencies, with the atoms that move in each", "method": {"name": "lattice dynamics at Γ, starting from the crystal as relaxed in PBE0", "program": "our DFT code", "run_in": "PBE0", "as_run": ["Our DFT code calculated the vibrations at Γ by perturbation theory in PBE0, for the relaxed crystal."], "by_quantity": ["highest phonon at Γ without LO–TO splitting: PBE0; too near zero to be told from an imaginary frequency"], "in_general": "The harmonic frequencies at the zone centre of the primitive cell are calculated in the ground state's own method and magnetic order, for a metal or an insulator. They leave out the longitudinal shift, anharmonicity and the rest of the zone, so they can't show that a crystal is stable. Against 15 or more crystals' measurements, r²SCAN's and HSE06's highest frequency was typically 2 or 3% off, more if soft. Our DFT code gives the force constants, or VASP the forces on displaced atoms, from which our own scripts take them. The scripts impose the crystal's symmetry and the acoustic sum rule, and find the modes."}, "notes": ["Our DFT code calculated the vibrations at Γ by perturbation theory in PBE0, for the relaxed crystal."], "caution": "Some of these results are doubtful; see the notes after them.", "structure": {"cell": {"a": 4.257}, "sites": [["Tl", "1a", 0, 0, 0], ["I", "1b", 0.5, 0.5, 0.5]], "relaxed_in": "PBE0", "starting_structure": "a calculated one from the Materials Project"}, "values": {"lowest_optical_vibration_at_Γ_in_cm⁻¹": 19, "highest_vibration_at_Γ_without_the_longitudinal_shift_in_cm⁻¹": 19}, "notes_on_the_results": {"notes": ["Optical vibrations at Γ in cm⁻¹: 19 (×3). Its kinetic energy is 62% I and 38% Tl. In a polar crystal these are the transverse frequencies.", "The lowest frequency is too near zero to tell whether the crystal would distort, since for such a vibration a real one under 20 cm⁻¹ can't be told from an imaginary one.", "Each element's frequency in cm⁻¹, if one of its atoms moved in every primitive cell, all in step, with the other atoms held, as a root mean square over sites and directions: Tl 12 and I 15. The root mean square of all the frequencies at Γ, with the three acoustic ones as zero, is 14 cm⁻¹."], "on_the_method": {"caveats": ["The lowest frequency is too near zero to tell whether the crystal would distort, since for such a vibration a real one under 20 cm⁻¹ can't be told from an imaginary one."]}}, "run_times": {"this_calculation": ["Our DFT code, PBE0 DFPT Γ-point phonons with their ground state (2 atoms, 256 k-points): 55 s on 16 vCPUs (Intel Xeon)."]}}